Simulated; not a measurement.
{"formula": "Fe2TiSi", "space_group": "Fm-3m", "property": "point defect", "of": {"defect": "Sb on Si's site"}, "method": {"name": "DD-RSH-CAM supercell at one k-point, with the atoms held where r²SCAN left them after a search in PBEsol, and corrected for its size", "program": "VASP 6.6.1, with our DFT code for the band gap and the permittivities, and pydefect 0.10.1 for the correction", "known_error": "Seventeen donors' levels were 0.19 eV from measured ones on average, but the six deeper than 0.1 eV were 0.4 off and the worst 1.7."}, "notes": ["Charges from +1 to −1 were calculated, in a supercell of 64 atoms whose images lie 9.8 Å apart. There, at one mean-value k-point, away from Γ, VASP relaxed eight defect structures with PBEsol, and then, with r²SCAN, the best at each charge that the defect held. A relaxation stops, often at its first step in the second functional, once it is predicted to gain under 4 meV more in the first or 8 meV in the second, and that gain is counted. One that runs out of steps may have up to 50 meV left. The size correction (after Kumagai and Oba) uses a static permittivity of 49.", "The remaining notes are on the crystal's structure and ground state.", "In an intermetallic compound, boride, carbide or silicide of a transition metal, the gap in r²SCAN can be too wide as well as too narrow."], "caution": "Some of these results are doubtful; see the notes after them.", "structure": {"cell": {"a": 5.644}, "sites": [["Fe", "8c", 0.25, 0.25, 0.25], ["Ti", "4a", 0, 0, 0], ["Si", "4b", 0.5, 0.5, 0.5]], "relaxed_in": "r²SCAN", "starting_structure": "a calculated one from the Materials Cloud three-dimensional crystals database, as copied in the data set Massive Atomic Diversity"}, "values": {"stable_charges": null, "transition_levels": null}, "ground_state": {"method": "r²SCAN", "program": "our DFT code", "energy_above_hull_meV_per_atom": 0, "magnetic_order": "none"}, "notes_on_the_results": {"notes": ["VASP then ran DD-RSH-CAM on two of the defect's structures and on the perfect cell, with the atoms held. Those are the states that were stable in r²SCAN or might become so, and the hybrid hasn't tested any other charge. The valence-band top is the perfect cell's highest level, moved by r²SCAN's step from its k-point to the true top, and the gap of 1.8 eV is DD-RSH-CAM's by our DFT code. DD-RSH-CAM's share of exact exchange falls from 100% at short range to 4% at long range, which is the inverse of the crystal's electronic permittivity, and is half way between at 0.3 Å. Where a band edge is made of d levels whose shell isn't full, DD-RSH-CAM's gap can be far too wide: by 1 to 3 eV in the monoxides from MnO to NiO (Liu et al., 2020, J. Phys.: Condens. Matter 32, 015502). In our tests it is 0.7 eV too wide in TiO₂, whose shell is empty, and in LiCoO₂, whose cobalt has no moment, it is 6.5 eV where HSE06 gives 4.2.", "Its levels in DD-RSH-CAM aren't settled, since not every run finished soundly.", "Counting from the valence-band top, the study from r²SCAN's energies, in HSE06's gap of 1.9 eV, has (+1/0) shallow, under 0.01 eV from the conduction-band bottom by a hydrogen-like model.", "These further numbers aren't settled. DD-RSH-CAM has only a state at a charge of +1, and so no level."]}, "run_times": {"this_property": ["Our DFT code, r²SCAN DFPT permittivity and Born charges with their ground state (4 atoms, 8×8×8 k-mesh, further k-points of its own for the field's response): 12 s on 4 vCPUs (AMD EPYC).", "Our DFT code, RPA@r²SCAN dielectric matrix at one q-point with its ground state (4 atoms, 2×2×2 k-mesh, 404 empty bands, 150 eV screening cutoff): 3 s on 4 vCPUs (AMD EPYC).", "Our DFT code, DD-RSH-CAM single point (4 atoms, 7×7×7 k-mesh): 16 s on 16 vCPUs (AMD EPYC).", "Our DFT code, DD-RSH-CAM's screened stand-in single point with band energies (4 atoms, 7×7×7 k-mesh, bands at 1 k-point): 25 s on 16 vCPUs (AMD EPYC).", "Our DFT code, r²SCAN single point (4 atoms, 6×6×6 k-mesh): 4 s on 4 vCPUs (AMD EPYC).", "Our DFT code, HSE06 single point with band energies (4 atoms, 7×7×7 k-mesh, bands at 1 k-point): 14 s on 16 vCPUs (AMD EPYC).", "Our DFT code, r²SCAN single point with band energies (4 atoms, 432 k-points, bands at 4 k-points): 4 s on 4 vCPUs (AMD EPYC).", "Our DFT code, r²SCAN DFPT Γ-point phonons, permittivity and Born charges with their ground state (4 atoms, 8×8×8 k-mesh, further k-points of its own for the field's response): 17 s on 4 vCPUs (AMD EPYC).", "pydefect, finite-size charge corrections, 8 runs: 2 s each on 4 vCPUs (AMD EPYC), summing to 16 s.", "Its runs, timed or not, include those on the perfect crystal, and the semilocal search for the defect's structures."]}}